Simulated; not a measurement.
{"formula": "Pb2Se5", "space_group": "P1", "property": "Bader charges", "method": {"name": "r²SCAN+rVV10, with Bader's analysis of the density", "program": "our DFT code", "known_error": "In our tests on over 100 crystals, our DFT code's and VASP's mean charges of an element differed by 0.01 e in the median, and by about 0.3 e at most, in perchlorates, where our DFT code's match a calculation with all the electrons."}, "notes": ["Sites are numbered by element in the order of the structure's list, and are given only where an element's atoms differ by 0.05 e or more.", "A Bader charge is not an oxidation state: in a salt it's usually smaller, and in an alloy it also counts how the atoms share the space.", "Our own script averages the atoms' charges, and gives any maximum of the density on a bond between two like atoms of a non-metal or metalloid to those atoms.", "The values leave out spin–orbit coupling.", "The remaining notes are on the crystal's structure and ground state.", "The ground state's two gaps alone don't show whether spin–orbit coupling has inverted the bands.", "Without spin–orbit coupling, the gap in r²SCAN+rVV10 of a compound of Pb, Bi or Po can be far wider than the real one, as it is in PbTe and Bi₂Te₃."], "caution": "The crystal's structure or ground state is in some doubt; see the notes after the results.", "structure": {"cell": {"a": 5.412, "b": 6.06, "c": 6.213, "alpha": 95.35, "beta": 94.67, "gamma": 106.42}, "sites": [["Pb", "1a", 0, 0, 0], ["Pb", "1a", 0.2205, 0.483, 0.4666], ["Se", "1a", -0.0156, -0.0627, 0.4948], ["Se", "1a", 0.1411, 0.5626, 0.99], ["Se", "1a", 0.5566, 0.5569, 0.8929], ["Se", "1a", 0.5732, 0.246, 0.2475], ["Se", "1a", 0.5778, 1.0054, 0.5402]], "relaxed_in": "r²SCAN+rVV10", "starting_structure": "a calculated one from the Alexandria database"}, "values": {"mean_charges_e": {"Pb": 0.98, "Se": -0.39}, "charges_of_unlike_sites_e": {"Se1": -0.49, "Se2": -0.49, "Se3": -0.39, "Se4": -0.42, "Se5": -0.16}, "mean_basin_volumes_Å3": {"Pb": 25.5, "Se": 28.5}}, "ground_state": {"method": "r²SCAN+rVV10", "program": "our DFT code", "energy_above_hull_meV_per_atom": 88, "magnetic_order": "none"}, "notes_on_the_results": {"notes": ["The remaining notes are on the crystal's structure and ground state.", "The crystal's relaxation moved far from the starting structure."]}, "run_times": {"this_property": ["Our DFT code, r²SCAN+rVV10 single point with Bader charges (7 atoms, 210 k-points): 15 s on 16 vCPUs (AMD EPYC)."]}}